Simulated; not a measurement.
{"material": "amorphous Si₉₃Al₇ oxynitride with 37% N", "family": "silicate glasses and oxynitrides", "design": {"base": "Si", "second": "Al", "second_percent": 7, "third": null, "third_percent": 0, "fourth": null, "fourth_percent": 0, "nitrogen": 37}, "nominal_atomic_percent": {"Al": 2.63, "N": 23.08, "O": 39.3, "Si": 34.99}, "method": "The learned potential PET-MAD-S 1.6 cooled 6 melts of about 100 atoms (starting temperature 4000 to 4200 K) at 88 to 93 K/ps, with its pressure corrected to DFT's, to 45% of their starting temperature, and then to 300 K in a few ps. r²SCAN+rVV10 then relaxed each glass's atoms and volume at 0 K. Springs kept the hot anions from pairing. So fast a quench leaves more disorder than a real glass has, and the composition may really crystallise or unmix. VASP then calculated the cells in r²SCAN+rVV10 at one k-point, without spin. A cell counts as relaxed if no force is over 0.15 eV/Å. A learned potential proposes how the ions follow a strain or a field, and directions in which it slides are pinned. That can leave one cell's modulus a fifth too high. The moduli are Voigt's averages, an upper bound. Neighbours are counted within 1.32 times the cation's usual distance to its three nearest anions, and their means are over the cations. The mean bond length averages each kind of bond's median. The formation energy is from the elements' crystals and molecules, whose runs had their own cutoff and k-meshes, with no correction. The electrons' responses are plain r²SCAN's. The spectrum is of independent electrons on a finer mesh, with the empty bands raised by HSE06's shift. Tauc's line is fitted where α is 30,000 to 200,000 per cm, and no gap is given where it ends well below the cells' lowest transitions. The index is at 633 nm, from ε∞ in a finite field, with that spectrum's dispersion.", "check_against_measurements": {"summary": "Against measurements on dense films and bulk glasses of oxides and oxynitrides, this method's mean error, and its root-mean-square error in a change, were: density 1% low and 5% (45 cases); Young's modulus 18% low and 21% (29 cases); index 1% high and 3% (34 cases); dielectric constant κ 3% low and 37% (76 cases); Tauc gap 13% low and 23% (31 cases, and 1 with no value). Over amorphous materials of all sorts, they were 1% high and 2% for 50 bond lengths, and 1% high and 13% for 53 coordination numbers. No formation energy or thermal conductivity was compared.", "properties": {"density": {"bar": "met", "least_change_taken_as_resolved": "12%"}, "Young's modulus": {"bar": "missed, with an error in a change of 21% (23% among films), against a bar of 11% and 64% for predicting no change", "least_change_taken_as_resolved": "26%"}, "refractive index": {"bar": "missed, with an error in a change of 4.1% among films, against a bar of 3.5% and 19% for predicting no change", "least_change_taken_as_resolved": "7%"}, "dielectric constant κ": {"bar": "missed, with an error in a change of 37% (45% among films), against a bar of 15% and 90% for predicting no change", "least_change_taken_as_resolved": "57%"}, "Tauc gap": {"bar": "missed, with an error in a change of 23%, against a bar of 9% and 39% for predicting no change", "least_change_taken_as_resolved": "26%"}, "mean bond length": {"bar": "missed, with an error in a change of 2.7% among films, against a bar of 2% and 22% for predicting no change", "least_change_taken_as_resolved": "4%"}, "mean coordination number": {"bar": "missed, with an error in a change of 13% (15% among films), against a bar of 10% and 69% for predicting no change", "least_change_taken_as_resolved": "17%"}}}, "density_g_per_cm3": {"mean": 2.593, "standard_error": 0.065, "cells": 6}, "youngs_modulus_gpa": {"mean": 133.555, "standard_error": 9.086, "cells": 6}, "refractive_index": {"mean": 1.661, "standard_error": 0.017, "cells": 4}, "static_dielectric_constant": {"mean": 5.394, "standard_error": 0.328, "cells": 4}, "tauc_gap_ev": {"mean": 5.189, "standard_error": 0.09, "cells": 4}, "mean_coordination": {"mean": 3.996, "standard_error": 0.016, "cells": 6}, "mean_bond_length_angstrom": {"mean": 1.685, "standard_error": 0.001, "cells": 6}, "formation_energy_ev_per_atom": {"mean": -2.17, "standard_error": 0.015, "cells": 6}, "reuss_lower_bound_on_youngs_modulus_gpa": 125.571, "neighbours": {"Al": {"N": {"number": 1.375, "median_distance_angstrom": 1.882}, "O": {"number": 2.75, "median_distance_angstrom": 1.765}}, "N": {"Al": {"number": 0.159, "median_distance_angstrom": 1.882}, "Si": {"number": 2.826, "median_distance_angstrom": 1.729}}, "O": {"Al": {"number": 0.187, "median_distance_angstrom": 1.765}, "Si": {"number": 1.885, "median_distance_angstrom": 1.628}}, "Si": {"N": {"number": 1.866, "median_distance_angstrom": 1.729}, "O": {"number": 2.12, "median_distance_angstrom": 1.628}}}, "spectrum": {"note": "Near and below the gap it includes the defect states that so fast a quench leaves.", "photon_energy_ev": [4.2, 4.7, 5.2, 5.7, 6.2, 6.7, 7.2, 7.7, 8.2], "epsilon_2": [0.004, 0.012, 0.019, 0.089, 0.186, 0.331, 0.529, 0.752, 1.059]}, "notes_on_the_results": {"remarks": ["HSE06's highest filled and lowest empty levels at Γ, which may be a defect's, lie 3.83, 3.32, 5.17, 3.73 eV apart in the cells. It puts the six levels on each side of the gap 1.00 eV further apart, on average, than r²SCAN does.", "Tauc's line is fitted to the cells' mean r²SCAN spectrum of independent electrons, raised by that much, where α is 30,000 to 200,000 cm⁻¹. α first reaches 10,000 cm⁻¹ at 5.60 eV and 100,000 cm⁻¹ at 7.25 eV.", "The cells' own indices are 1.656, 1.614, 1.686, 1.687, and those cells' mean density is 2.515 g/cm³."]}, "run_times": ["melt and quench on the learned potential PET-MAD-S 1.6 (with VASP's single points, to correct its pressure), 6 runs (96 to 101 atoms): 6,114 to 8,277 s each on 4 vCPUs (AMD EPYC).", "r²SCAN+rVV10 relaxation in VASP, 6 runs (96 to 101 atoms): 213 to 512 s each on 16 vCPUs (AMD EPYC).", "r²SCAN response to a field in VASP, 4 runs (101 atoms): 1,028 to 1,506 s each on 16 vCPUs (AMD EPYC).", "r²SCAN response to a field in VASP (again, by damped steps, as the Born charges had missed their sum rule), 2 runs (101 atoms): 1,107 to 2,225 s each on 16 vCPUs (AMD EPYC).", "r²SCAN+rVV10 force constants in VASP, 4 runs (101 atoms): 440 to 708 s each on 16 vCPUs (AMD EPYC).", "r²SCAN+rVV10 elastic constants in VASP, 6 runs (96 to 101 atoms): 576 to 1,299 s each on 16 vCPUs (AMD EPYC, Intel Xeon).", "HSE06 levels in VASP, 4 runs (101 atoms): 117 to 405 s each on 16 vCPUs (AMD EPYC).", "r²SCAN optical spectrum in VASP, 4 runs (101 atoms): 381 to 745 s each on 16 vCPUs (AMD EPYC)."]}